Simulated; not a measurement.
{"formula": "Ba5BiSbO2", "space_group": "P4/mmm", "property": "refractive index and optical absorption", "method": {"name": "r²SCAN with spin–orbit coupling, by independent particles, with the shift that would give HSE06's gap without the coupling, and without excitons, local fields or phonons", "program": "dft", "known_error": "In our tests it missed 15 measured gaps of compounds of Tl, Pb or Bi by 0.4 eV on average, mostly too low, and eight refractive indices were 4% too high."}, "notes": ["Each transition is smeared by 0.1 eV, which limits how well an onset is placed.", "The remaining notes are on the crystal's structure and ground state.", "The ground state's two gaps alone don't show whether spin–orbit coupling has inverted the bands.", "Without spin–orbit coupling, the gap in r²SCAN+rVV10 of a compound of Pb, Bi or Po can be far wider than the real one, as it is in PbTe and Bi₂Te₃.", "With spin–orbit coupling a gap in r²SCAN+rVV10 is usually too narrow, unless the bands are inverted, so it needn't be nearer the real one than the gap without."], "caution": "Some of these results are doubtful; see the notes after them.", "values": {"refractive_index_at_long_wavelengths": 2.84, "electronic_permittivity": 8.08, "refractive_index_at_589_nm": 3.02, "refractive_index_at_589_nm_by_polarisation": {"across c": 3.0, "along c": 3.06}, "birefringence_at_long_wavelengths": 0.283, "birefringence_at_589_nm": 0.063, "abbe_number": null, "onset_of_direct_absorption_at_1_per_μm_eV": 0.74, "onset_above_band_gap_eV": 0.19, "onset_of_direct_absorption_at_10_per_μm_eV": 1.99, "direct_absorption_at_589_nm_per_μm": 11, "efficiency_of_an_ideal_solar_cell_0.5_μm_thick_by_direct_absorption_percent": 14.9}, "structure": {"cell": {"a": 5.344, "c": 10.566}, "sites": [["Ba", "1a", 0, 0, 0], ["Ba", "4i", 0, 0.5, 0.2788], ["Bi", "1d", 0.5, 0.5, 0.5], ["Sb", "1c", 0.5, 0.5, 0], ["O", "2g", 0, 0, 0.2408]], "relaxed_in": "r²SCAN+rVV10", "starting_structure": "a calculated one from the Alexandria database"}, "ground_state": {"method": "r²SCAN+rVV10", "program": "dft", "energy_above_hull_meV_per_atom": 54, "magnetic_order": "none"}, "notes_on_the_results": {"notes": ["Every transition is moved up by 0.22 eV, which without the coupling would make the least direct gap 0.82 eV, as in HSE06. The coupling narrows r²SCAN's least direct gap by 0.27 eV, to 0.33 eV, which the shift makes 0.55 eV. It narrows r²SCAN's band gap by 0.27 eV, and the same change turns the 0.82 eV in HSE06 into 0.55 eV.", "Some polarisation reaches 1 per μm at 0.68 eV, and at 1.08 eV all of them do, a spread of 0.40 eV. By axis, it is first reached at 1.08 eV across c and 0.68 eV along c.", "Up to 8 eV, the mean ε₂, smoothed, has peaks of 8.5 at 3.1 eV and 8.5 at 4.0 eV.", "Light of 589 nm lies above the direct gap, so the index there is the real part of a complex one, which we haven't tested and which can change fast with the wavelength. The mean index rises by 0.2192 from 656 to 486 nm, for an Abbe number of 9.2, which doesn't count, since the crystal absorbs at or near those wavelengths.", "Sunlight (AM1.5G) offers 64.9 mA/cm² above the band gap of 0.55 eV, of which a film 500 nm thick on a mirror, with no reflection at its front, absorbs 57.4. With only the radiative loss of a perfect absorber with that gap, a film's efficiency would be 14.9%.", "Without the coupling, by the same functional and shift, absorption would reach 1 per μm at 1.05 eV, which is 0.23 eV above its band gap of 0.82 eV; the spread between polarisations would be 0.17 eV; at 589 nm the absorption would be 11 per μm and the index 2.98; a film's efficiency would be 23.0%."]}, "run_times": {"this_property": ["r²SCAN single point, 2 runs (9 atoms): 7 s (36 k-points) and 16 s (128 k-points) on 4 vCPUs (AMD EPYC).", "r²SCAN single point with band energies, 2 runs (9 atoms, 64 k-points): 10 s (bands at 3 k-points) and 23 s (bands at 63 k-points) on 4 vCPUs (AMD EPYC).", "HSE06 single point with band energies (9 atoms, 75 k-points, bands at 5 k-points): 21 s on 16 vCPUs (AMD EPYC).", "r²SCAN+SOC single point with band energies (9 atoms, 75 k-points, with a search for the band edges over many further k-points): 13 s on 16 vCPUs (AMD EPYC).", "r²SCAN+SOC ground state and band symmetries (9 atoms, 144 k-points): 55 s on 16 vCPUs (AMD EPYC).", "r²SCAN+SOC single point with independent-particle optics (9 atoms, 216 k-points, 5,832-point k-mesh for the optics, 156 empty bands): 34 min on 32 vCPUs (AMD EPYC).", "r²SCAN single point with independent-particle optics (9 atoms, 216 k-points, 5,832-point k-mesh for the optics, 78 empty bands): 3.1 min on 16 vCPUs (AMD EPYC).", "r²SCAN single point with independent-particle optics (9 atoms, 100 k-points, 78 empty bands): 7.3 min on 4 vCPUs (AMD EPYC).", "Together these used 20 vCPU-hours."]}}